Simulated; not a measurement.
{"formula": "Li2PdF6", "space_group": "P4_2/mnm", "property": "Raman spectrum", "method": {"name": "harmonic modes at Γ, from force constants, Born charges and Raman tensors by perturbation theory in r²SCAN, with Placzek's formula for a powder's areas at 532 nm and 300 K, off resonance", "program": "The DFT code, with our own scripts for the modes, their symmetries and their areas", "known_error": "In our tests on 40 insulators, half of 110 measured Raman lines were met within 1.4%, and nine in ten within 7%; the line of largest area was the one that is measured strongest in 8 of 10 crystals (whose spectra we took from memory), and no efficiency was set against a measured one."}, "notes": ["Strongest means of largest area. Widths aren't calculated, and a narrow line may stand taller.", "Only a few kinds of bond are examined in naming a mode's motion, so it may also stretch others.", "The remaining notes are on the crystal's structure and ground state.", "In our tests on compounds of Rh, Ir, Pd, Pt or Au with oxygen or a halogen, the gap in r²SCAN was typically 30 to 50% narrower than HSE06's, which may itself be too wide."], "caution": "Some of these results are doubtful; see the notes after them.", "structure": {"cell": {"a": 4.614, "c": 9.011}, "sites": [["Li", "4e", 0, 0, 0.3363], ["Pd", "2a", 0, 0, 0], ["F", "4f", 0.2939, 0.2939, 0], ["F", "8j", 0.3064, 0.3064, 0.3397]], "relaxed_in": "r²SCAN", "starting_structure": "a calculated one from the Materials Project"}, "values": {"lines_allowed_by_symmetry": 16, "strongest_line_cm-1": 576, "strongest_line_percent_of_area": 36, "strongest_line_efficiency_1e-9_per_cm_per_sr": 450, "total_efficiency_1e-9_per_cm_per_sr": 1200, "lines": [{"frequency_cm-1": 46, "symmetry": "B1g", "area_percent_of_strongest": null, "kinetic_energy_and_motion": "F 100%; turns PdF₆ groups"}, {"frequency_cm-1": 151, "symmetry": "Eg", "area_percent_of_strongest": 7, "kinetic_energy_and_motion": "F 92%; turns PdF₆ groups"}, {"frequency_cm-1": 167, "symmetry": "Eg", "area_percent_of_strongest": 7, "kinetic_energy_and_motion": "F 83%, Li 17%; turns PdF₆ groups"}, {"frequency_cm-1": 239, "symmetry": "Eg", "area_percent_of_strongest": 15, "kinetic_energy_and_motion": "F 91%; bends PdF₆ groups"}, {"frequency_cm-1": 239, "symmetry": "B1g", "area_percent_of_strongest": 16, "kinetic_energy_and_motion": "F 100%; bends PdF₆ groups"}, {"frequency_cm-1": 291, "symmetry": "B2g", "area_percent_of_strongest": 3, "kinetic_energy_and_motion": "F 91%; bends PdF₆ groups"}, {"frequency_cm-1": 293, "symmetry": "Eg", "area_percent_of_strongest": 2, "kinetic_energy_and_motion": "Li 70%, F 30%"}, {"frequency_cm-1": 301, "symmetry": "A1g", "area_percent_of_strongest": 21, "kinetic_energy_and_motion": "F 100%; bends PdF₆ groups"}, {"frequency_cm-1": 323, "symmetry": "Eg", "area_percent_of_strongest": 3, "kinetic_energy_and_motion": "Li 95%"}, {"frequency_cm-1": 414, "symmetry": "A1g", "area_percent_of_strongest": 1, "kinetic_energy_and_motion": "Li 100%"}, {"frequency_cm-1": 495, "symmetry": "B2g", "area_percent_of_strongest": 1, "kinetic_energy_and_motion": "Li 78%, F 22%"}, {"frequency_cm-1": 544, "symmetry": "Eg", "area_percent_of_strongest": 41, "kinetic_energy_and_motion": "F 100%; stretches Pd–F antisymmetrically"}, {"frequency_cm-1": 554, "symmetry": "A1g", "area_percent_of_strongest": 30, "kinetic_energy_and_motion": "F 100%; stretches Pd–F antisymmetrically"}, {"frequency_cm-1": 557, "symmetry": "B2g", "area_percent_of_strongest": 30, "kinetic_energy_and_motion": "F 95%; stretches Pd–F antisymmetrically"}, {"frequency_cm-1": 576, "symmetry": "A1g", "area_percent_of_strongest": 100, "kinetic_energy_and_motion": "F 100%; stretches Pd–F symmetrically"}, {"frequency_cm-1": 580, "symmetry": "B2g", "area_percent_of_strongest": "<1", "kinetic_energy_and_motion": "F 92%; stretches Pd–F symmetrically"}], "optical_modes_by_where_symmetry_allows_them": {"Raman": "4A1g + 2B1g + 4B2g + 6Eg", "infrared": "4A2u + 8Eu", "neither Raman nor infrared": "A1u + 2A2g + 5B1u + B2u"}, "mean_electronic_permittivity": 2.79}, "ground_state": {"method": "r²SCAN", "program": "dft", "energy_above_hull_meV_per_atom": 0, "magnetic_order": "none"}, "notes_on_the_results": {"notes": ["Its lines under 50 cm⁻¹ aren't counted among the strongest, in the shares or in the efficiencies. They lie close to the laser's own line, and their areas go nearly as the inverse square of an unsure frequency. As calculated, and in percent of the strongest line above 50 cm⁻¹, the area is 3 at 46 cm⁻¹.", "In the vibration at 576 cm⁻¹, with the largest move of an atom taken as 0.1 Å, the first-order changes of length include +0.05 to +0.10 Å for Pd–F (1.92 Å long) and −0.08 to +0.01 Å for Li–F (2.00 to 2.03 Å long, and changing most at 2.00).", "For the three strongest lines above 50 cm⁻¹, the sites with at least 15% of the kinetic energy are: F1 (65%) and F2 (35%) in the A1g line at 576 cm⁻¹; F2 (100%) in the Eg line at 544 cm⁻¹; F2 (66%) and F1 (34%) in the A1g line at 554 cm⁻¹. An element's sites are numbered in the structure's order.", "With a least direct gap of only 2.49 eV in r²SCAN, the Raman strengths are rough, and in our test a gap of 1.2 eV gave ZnO the wrong strongest line. They grow fast as a gap narrows, so any error in the gap shows in them, and a laser of 2.33 eV that is near the real gap, or above it, gives other strengths, by resonance.", "A separate calculation of its harmonic spectrum, by frozen waves, found no imaginary mode at its own wavevectors."]}, "run_times": {"this_property": ["r²SCAN DFPT Γ-point phonons, permittivity and Born charges with their ground state (18 atoms, 72 k-points, further k-points of its own for the field's response): 30 s on 16 vCPUs (AMD EPYC).", "r²SCAN DFPT Raman tensors and χ⁽²⁾ with their ground state (18 atoms, 75 k-points, 144-point k-mesh for the density and further k-points of its own for the field's response): 78 s on 16 vCPUs (Intel Xeon).", "Together these used 29 vCPU-minutes."]}}